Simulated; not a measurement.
{"formula": "CaZrO3", "space_group": "Pnma", "property": "relaxed structure and ground state", "method": {"name": "SCAN", "program": "VASP 6.6.1", "in_general": "The crystal is relaxed with density functional theory in VASP, a plane-wave PAW code, using SCAN, a meta-GGA functional, with spin. DFT starts from a learned potential's guess (PET-MAD or PET-OMat) where that lies near the starting structure, and from the starting structure too where the guess goes far. A few collinear magnetic orders are tried wherever a moment survives, and the relaxation keeps the starting symmetry unless such an order lowers it. All this is at 0 K, for perfectly ordered crystals, without zero-point energy, spin–orbit coupling, a Hubbard U or long-range dispersion forces. VASP gives the energies, forces and stresses, and our own optimiser moves the atoms and the cell, with the stress corrected for the finite cutoff."}, "structure": {"cell": {"a": 5.766, "b": 7.996, "c": 5.574}, "sites": [["Ca", "4c", 0.0517, 0.25, 0.4852], ["Zr", "4a", 0, 0, 0], ["O", "4c", 0.4574, 0.25, 0.6112], ["O", "8d", 0.2017, 0.5589, 0.6995]], "relaxed_in": "SCAN", "starting_structure": "a measured one from the Crystallography Open Database", "before_relaxation": {"space_group": "Pnma", "cell": {"a": 5.759, "b": 8.007, "c": 5.583}, "sites": [["Ca", "4c", 0.0495, 0.25, 0.4878], ["Zr", "4a", 0, 0, 0], ["O", "4c", 0.4599, 0.25, 0.6044], ["O", "8d", 0.2, 0.5554, 0.6976]]}}, "values": {"volume_Å3_per_atom": 12.85, "density_g_per_cm3": 4.63, "formation_energy_eV_per_atom": -3.631, "band_gap_eV": 4.57, "least_direct_gap_eV": 4.57, "magnetic_order": "none"}, "measured": ["Measured at an unlisted temperature: a = 5.759 Å, b = 8.007 Å and c = 5.583 Å (Levin et al., Journal of Solid State Chemistry 175, 170, 2003; COD 1532747). The relaxed volume is 0.2% smaller. In the measured cell, the relaxed fractional coordinates put every atom within 0.05 Å of its measured place."], "notes_on_the_results": {"notes": ["Relaxed CaZrO₃: space group Pnma, 20 atoms in the primitive cell, 12.85 Å³ per atom, 4.63 g/cm³", "Neighbours: Ca has 8 O at 2.31 to 2.88 Å [1 more O at 3.37 Å]. Zr has 6 O (2 at 2.09, 2 at 2.10 and 2 at 2.11 Å) [ZrO₆ octahedron]. O1 has 2 Zr at 2.11 Å and 2 Ca at 2.31 and 2.44 Å. O2 has 2 Zr at 2.09 and 2.10 Å (146° apart) and 3 Ca (1 at 2.35, 1 at 2.63 and 1 at 2.88 Å). The shortest Ca–Zr distance is 3.27 Å, Ca–Ca 3.90 Å and Zr–Zr 4.00 Å.", "Formation energy: −3.631 eV per atom, from fcc Ca (space group Fm-3m), ω-Zr (space group P6/mmm; SCAN puts this form 15 meV per atom lower than hcp Zr) and O₂ molecules.", "Magnetism: no moments survive from a start with parallel spins.", "Band gap (SCAN): 4.57 eV, direct, at Γ."]}, "run_times": {"this_calculation": ["VASP, SCAN single point, 2 runs (20 atoms): 9.2 min (90 k-points) and 13 min (24 k-points, spin-polarised, light settings) on 4 vCPUs (AMD EPYC).", "The learned potential PET-OMat, finite-difference Hessian to precondition DFT's relaxation (20 atoms): 10 s on 4 vCPUs (AMD EPYC).", "VASP, SCAN relaxation (20 atoms, 24 k-points, 6 steps): 5.8 min on 16 vCPUs (AMD EPYC).", "VASP, SCAN single point with band energies (20 atoms, 36 k-points, bands at 87 k-points): 7.6 min on 16 vCPUs (AMD EPYC).", "Together these used 5.1 vCPU-hours."]}}